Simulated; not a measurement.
{"formula": "CsRbBr2", "space_group": "P4/mmm", "property": "relaxed structure and formation energy", "method": {"name": "r²SCAN+rVV10", "program": "dft"}, "notes": ["A learned potential took the relaxation's first steps, and DFT finished it. No distortion of lower symmetry was looked for, except any that an order of spins or orbitals brings, so the crystal may be unstable against one.", "The hull is built from a list of measured and predicted phases of these elements, in the same method. Most of those were relaxed by a learned potential and then loosely by DFT, which in a few left the potential's cell as it was.", "The formation energy is relative to bcc Cs, bcc Rb and solid Br₂.", "The gap of a halide in r²SCAN+rVV10 is typically 25 to 35% too narrow, by our tests."], "values": {"formation_energy_eV_per_atom": -2.018, "energy_above_hull_meV_per_atom": 4, "cohesive_energy_eV_per_atom": 3.16, "band_gap_eV": 5.09, "gap_is_direct": false, "least_direct_gap_eV": 5.15, "density_g_per_cm3": 4.33, "volume_Å3_per_atom": 36.25, "magnetic_order": "none", "dimensions_of_bonding": 3, "is_polar": false, "nearest_neighbours_Å": {"Rb–Br": 3.56, "Cs–Br": 3.67}, "neighbours": {"Cs": "8 Br at 3.67 Å [CsBr₈ cube]", "Rb": "8 Br at 3.56 Å [RbBr₈ cube]", "Br": "4 Rb at 3.56 Å and 4 Cs at 3.67 Å"}, "lowest_mixture_of_other_formulas": [{"formula": "CsBr", "space_group": "Pm-3m", "share_of_atoms": 0.5, "formation_energy_eV_per_atom": -2.06, "structure_is_from": "the Materials Project"}, {"formula": "RbBr", "space_group": "Pm-3m", "share_of_atoms": 0.5, "formation_energy_eV_per_atom": -1.985, "structure_is_from": "the Materials Project"}], "energy_above_that_mixture_meV_per_atom": 4}, "structure": {"cell": {"a": 4.164, "c": 8.363}, "sites": [["Cs", "1a", 0, 0, 0], ["Rb", "1b", 0, 0, 0.5], ["Br", "2h", 0.5, 0.5, 0.261]], "relaxed_in": "r²SCAN+rVV10", "before_relaxation": {"source": "a calculated one from the Alexandria database", "space_group": "P4/mmm", "cell": {"a": 4.282, "c": 8.589}, "sites": [["Cs", "1a", 0, 0, 0], ["Rb", "1b", 0, 0, 0.5], ["Br", "2h", 0.5, 0.5, 0.2597]]}}, "notes_on_the_results": {"notes": ["The RbBr in the mixture lies 3 meV per atom below its usual form, which is in space group Fm-3m (COD 9009737).", "Another structure of this formula, one from Alexandria in space group R-3m, lies 22 meV per atom above the crystal.", "No moments survive from a start with parallel spins.", "The band gap is indirect, from X to Γ. The least direct gap lies at Γ."], "on_the_method": {"known_error": "On compounds with a large volume per atom in our tests, it missed measured formation enthalpies by 0.06 eV per atom and volumes by 1.7% on average. Its competing phases and elements may have used any of our builds. Put on one zero, their energies agreed within 0.13 meV per atom in nine of ten, but about one magnetic run in fifty ended in another state."}}, "run_times": {"relaxation_and_ground_state": ["The learned potential PET-MAD, first guess at the structure, which DFT may not use (4 atoms): 11 s on 4 vCPUs (Intel Xeon).", "r²SCAN+rVV10 single point (4 atoms, 64 k-points, spin-polarised): 4 s on 4 vCPUs (AMD EPYC).", "r²SCAN+rVV10 relaxation, 2 runs (4 atoms): 5 s (64 k-points, 6 steps) and 6 s (294 k-points, 2 steps) on 4 vCPUs (Intel Xeon).", "r²SCAN+rVV10 single point with band energies, 2 runs (4 atoms, 64 k-points): 6 s (bands at 64 k-points) and 11 s (bands at 10 k-points) on 4 vCPUs (Intel Xeon).", "Together these used 2.9 vCPU-minutes."]}}